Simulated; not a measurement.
{"formula": "InI2", "space_group": "Pnna", "property": "refractive index and optical absorption", "method": {"name": "r²SCAN+rVV10 by independent particles, moved to HSE06's gap, without excitons, local fields, phonons or spin–orbit coupling", "program": "dft", "known_error": "In our tests on 54 crystals with direct gaps over 1.2 eV, it missed the refractive index measured below the gap by 3% on average, while Abbe numbers were about a quarter too high, and absorption near the edge was often only half the measured."}, "notes": ["If p, d or f levels of I form a band edge, spin–orbit coupling mixes them, which can brighten a weak or forbidden transition, though not one that parity forbids, and can shrink the spread between polarisations.", "The onsets share the error of HSE06's gap. In our tests on 31 oxides and halides of Zn, Cd, Ga, In, Ge, Sn or Sb, HSE06's gap was nearly always narrower than the measured one, by 0.55 eV on average.", "The remaining notes are on the crystal's structure and ground state.", "The gap of a halide in r²SCAN+rVV10 is typically 25 to 35% too narrow, by our tests."], "values": {"refractive_index_at_long_wavelengths": 2.26, "electronic_permittivity": 5.12, "refractive_index_at_589_nm": 2.44, "refractive_index_at_589_nm_by_polarisation": {"along a": 2.46, "along b": 2.43, "along c": 2.42}, "birefringence_at_long_wavelengths": 0.04, "birefringence_at_589_nm": 0.042, "abbe_number": null, "onset_of_direct_absorption_at_1_per_μm_eV": 2.73, "onset_above_band_gap_eV": 0.52, "onset_of_direct_absorption_at_10_per_μm_eV": 3.02, "direct_absorption_at_589_nm_per_μm": 0, "efficiency_of_an_ideal_solar_cell_0.5_μm_thick_by_direct_absorption_percent": 8.8}, "structure": {"cell": {"a": 8.396, "b": 10.852, "c": 11.119}, "sites": [["In", "4c", 0.25, 0, 0.1769], ["In", "4d", 0.6558, 0.25, 0.25], ["I", "8e", 0.01, 0.5484, 0.8184], ["I", "8e", 0.1549, 0.6969, 0.4585]], "relaxed_in": "r²SCAN+rVV10", "starting_structure": "a measured one from the Crystallography Open Database"}, "ground_state": {"method": "r²SCAN+rVV10", "program": "dft", "energy_above_hull_meV_per_atom": 5, "magnetic_order": "none"}, "notes_on_the_results": {"notes": ["Every transition is moved up by 0.45 eV, which makes the least direct gap 2.21 eV, as in HSE06. That is also its band gap.", "The transition across r²SCAN+rVV10's least direct gap, at Γ, is forbidden or nearly so: its Kane energy 2|p|²/m is under 0.01 eV. The first transition at that point whose mean Kane energy is 1 eV or more lies 1.26 eV higher.", "Direct absorption that is under 1 per μm, but can still matter in a thick piece, begins at the least direct gap of 2.21 eV.", "Some polarisation reaches 1 per μm at 2.56 eV, and at 2.74 eV all of them do, a spread of 0.18 eV. By axis, it is first reached at 2.74 eV along a, 2.56 eV along b and 2.74 eV along c.", "Up to 9 eV, the mean ε₂, smoothed by 0.1 eV, has peaks of 5.9 at 4.1 eV and 7.7 at 5.3 eV.", "The mean index rises by 0.1834 from 656 to 486 nm, for an Abbe number of 7.8, which doesn't count, since the crystal absorbs at or near those wavelengths.", "Sunlight (AM1.5G) offers 10.4 mA/cm² above the band gap of 2.21 eV, of which a film 500 nm thick on a mirror, with no reflection at its front, absorbs 5.0. With only the radiative loss of a perfect absorber with that gap, a film's efficiency would be 8.8%."]}, "run_times": {"this_property": ["HSE06 single point with band energies (24 atoms, 4 k-points, bands at 4 k-points): 40 s on 32 vCPUs (AMD EPYC).", "r²SCAN+rVV10 single point with independent-particle optics (24 atoms, 16 k-points, 355 bands, k·p interpolation between the k-points): 5.4 min on 4 vCPUs (AMD EPYC).", "r²SCAN+rVV10 single point with independent-particle optics (24 atoms, 16 k-points, 1 k-point for the optics, 53 empty bands): 44 s on 16 vCPUs (AMD EPYC).", "Together these used 55 vCPU-minutes."]}}